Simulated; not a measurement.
{"series": "Responses to fields and strains: ZrO2 with n Ta on cation sites and n N on anion sites, in a cell of 32 formula units, stress-free", "what_changes": "the number n", "about": "These values are gathered from the members' own records, and the series may have further members that aren't given here. A pair of members is compared in the methods that have both. The methods disagree on it if two put it in opposite orders, each by more than any stated margin, and it's otherwise too close to tell if one is within that margin. Signs are counted likewise. A percentage is null where the mean size is within the margin. Agreement between methods doesn't show that they're right.", "quantities": [{"quantity": "the polar phase's mean static permittivity", "methods_and_checks": ["DFT, for one domain at 0 K, from structures that the learned potential PET-MAD proposed. Each functional has its own relaxations. Against measurements, the static permittivity of stress-free cells in r²SCAN+rVV10 had errors of −31 to +145% (8 values) in HfO2 and its alloys and −11 to +27% (6 values) in ZrO2 and its alloys."], "members": [{"member": "n = 0 (Zr32O64)", "r²SCAN+rVV10": 25.0, "r²SCAN": 25.8, "PBEsol": 26.4, "LDA": 24.5, "HSE06": 24.8}, {"member": "n = 1 (Zr31TaO63N)", "r²SCAN+rVV10": 25.4, "r²SCAN": 26.3, "PBEsol": 26.7, "LDA": 24.9, "HSE06": 25.1}, {"member": "n = 2 (Zr30Ta2O62N2)", "r²SCAN+rVV10": 25.8, "r²SCAN": 26.8, "PBEsol": 27.1, "LDA": 25.2, "HSE06": 25.6}, {"member": "n = 4 (Zr28Ta4O60N4)", "r²SCAN+rVV10": 26.4, "r²SCAN": 27.3, "PBEsol": 27.6, "LDA": 25.7, "HSE06": 26.1}], "agreement": {"margin": 0.3, "all methods": {"on_each_member's_sign": {"agree": 4, "disagree": 0}, "on_each_pair's_order": {"agree": 4, "disagree": 0, "too_close_to_tell": 2}}, "r²SCAN against r²SCAN+rVV10": {"on_each_member's_sign": {"agree": 4, "disagree": 0}, "on_each_pair's_order": {"agree": 6, "disagree": 0}, "mean_difference": 0.9, "mean_absolute_difference_as_percent_of_the_mean_size": 3.5, "mean_absolute_difference_in_changes_between_members_as_percent_of_their_mean_size": 13.0}, "PBEsol against r²SCAN+rVV10": {"on_each_member's_sign": {"agree": 4, "disagree": 0}, "on_each_pair's_order": {"agree": 5, "disagree": 0, "too_close_to_tell": 1}, "mean_difference": 1.3, "mean_absolute_difference_as_percent_of_the_mean_size": 5.1, "mean_absolute_difference_in_changes_between_members_as_percent_of_their_mean_size": 13.0}, "LDA against r²SCAN+rVV10": {"on_each_member's_sign": {"agree": 4, "disagree": 0}, "on_each_pair's_order": {"agree": 5, "disagree": 0, "too_close_to_tell": 1}, "mean_difference": -0.575, "mean_absolute_difference_as_percent_of_the_mean_size": 2.2, "mean_absolute_difference_in_changes_between_members_as_percent_of_their_mean_size": 15.2}, "HSE06 against r²SCAN+rVV10": {"on_each_member's_sign": {"agree": 4, "disagree": 0}, "on_each_pair's_order": {"agree": 5, "disagree": 0, "too_close_to_tell": 1}, "mean_difference": -0.25, "mean_absolute_difference_as_percent_of_the_mean_size": 1.0, "mean_absolute_difference_in_changes_between_members_as_percent_of_their_mean_size": 8.7}}}, {"quantity": "the polar phase's e33, in C/m²", "methods_and_checks": ["DFT, for one domain at 0 K, from structures that the learned potential PET-MAD proposed. Each functional has its own relaxations. Signs are for an axis along the polarisation, as counted from the fluorite structure. This quantity wasn't checked against measurements in HfO2 or ZrO2."], "members": [{"member": "n = 0 (Zr32O64)", "r²SCAN+rVV10": -1.66, "r²SCAN": -1.48, "PBEsol": -1.56, "LDA": -1.78, "HSE06": -1.41}, {"member": "n = 1 (Zr31TaO63N)", "r²SCAN+rVV10": -1.62, "r²SCAN": -1.47, "PBEsol": -1.51, "LDA": -1.71, "HSE06": -1.41}, {"member": "n = 2 (Zr30Ta2O62N2)", "r²SCAN+rVV10": -1.63, "r²SCAN": -1.5, "PBEsol": -1.5, "LDA": -1.68, "HSE06": -1.43}, {"member": "n = 4 (Zr28Ta4O60N4)", "r²SCAN+rVV10": -1.48, "r²SCAN": -1.37, "PBEsol": -1.34, "LDA": -1.53, "HSE06": -1.31}], "agreement": {"margin": 0.015, "all methods": {"on_each_member's_sign": {"agree": 4, "disagree": 0}, "on_each_pair's_order": {"agree": 3, "disagree": 2, "too_close_to_tell": 1}}, "r²SCAN against r²SCAN+rVV10": {"on_each_member's_sign": {"agree": 4, "disagree": 0}, "on_each_pair's_order": {"agree": 3, "disagree": 1, "too_close_to_tell": 2}, "mean_difference": 0.142, "mean_absolute_difference_as_percent_of_the_mean_size": 8.9, "mean_absolute_difference_in_changes_between_members_as_percent_of_their_mean_size": 41.8}, "PBEsol against r²SCAN+rVV10": {"on_each_member's_sign": {"agree": 4, "disagree": 0}, "on_each_pair's_order": {"agree": 5, "disagree": 0, "too_close_to_tell": 1}, "mean_difference": 0.12, "mean_absolute_difference_as_percent_of_the_mean_size": 7.5, "mean_absolute_difference_in_changes_between_members_as_percent_of_their_mean_size": 25.5}, "LDA against r²SCAN+rVV10": {"on_each_member's_sign": {"agree": 4, "disagree": 0}, "on_each_pair's_order": {"agree": 5, "disagree": 0, "too_close_to_tell": 1}, "mean_difference": -0.0775, "mean_absolute_difference_as_percent_of_the_mean_size": 4.9, "mean_absolute_difference_in_changes_between_members_as_percent_of_their_mean_size": 45.5}, "HSE06 against r²SCAN+rVV10": {"on_each_member's_sign": {"agree": 4, "disagree": 0}, "on_each_pair's_order": {"agree": 3, "disagree": 1, "too_close_to_tell": 2}, "mean_difference": 0.208, "mean_absolute_difference_as_percent_of_the_mean_size": 13.0, "mean_absolute_difference_in_changes_between_members_as_percent_of_their_mean_size": 45.5}}}, {"quantity": "the polar phase's d33 with its plane clamped, in pm/V", "methods_and_checks": ["DFT, for one domain at 0 K, from structures that the learned potential PET-MAD proposed. Each functional has its own relaxations. Signs are for an axis along the polarisation, as counted from the fluorite structure. This quantity wasn't checked against measurements in HfO2 or ZrO2."], "members": [{"member": "n = 0 (Zr32O64)", "r²SCAN+rVV10": -4.43, "r²SCAN": -3.9, "PBEsol": -4.29, "LDA": -4.76, "HSE06": -3.56}, {"member": "n = 1 (Zr31TaO63N)", "r²SCAN+rVV10": -4.27, "r²SCAN": -3.83, "PBEsol": -4.1, "LDA": -4.51, "HSE06": -3.51}, {"member": "n = 2 (Zr30Ta2O62N2)", "r²SCAN+rVV10": -4.22, "r²SCAN": -3.87, "PBEsol": -4.02, "LDA": -4.38, "HSE06": -3.53}, {"member": "n = 4 (Zr28Ta4O60N4)", "r²SCAN+rVV10": -3.74, "r²SCAN": -3.45, "PBEsol": -3.52, "LDA": -3.86, "HSE06": -3.17}], "agreement": {"margin": 0.05, "all methods": {"on_each_member's_sign": {"agree": 4, "disagree": 0}, "on_each_pair's_order": {"agree": 3, "disagree": 0, "too_close_to_tell": 3}}, "r²SCAN against r²SCAN+rVV10": {"on_each_member's_sign": {"agree": 4, "disagree": 0}, "on_each_pair's_order": {"agree": 4, "disagree": 0, "too_close_to_tell": 2}, "mean_difference": 0.402, "mean_absolute_difference_as_percent_of_the_mean_size": 9.7, "mean_absolute_difference_in_changes_between_members_as_percent_of_their_mean_size": 38.2}, "PBEsol against r²SCAN+rVV10": {"on_each_member's_sign": {"agree": 4, "disagree": 0}, "on_each_pair's_order": {"agree": 5, "disagree": 0, "too_close_to_tell": 1}, "mean_difference": 0.182, "mean_absolute_difference_as_percent_of_the_mean_size": 4.4, "mean_absolute_difference_in_changes_between_members_as_percent_of_their_mean_size": 12.7}, "LDA against r²SCAN+rVV10": {"on_each_member's_sign": {"agree": 4, "disagree": 0}, "on_each_pair's_order": {"agree": 5, "disagree": 0, "too_close_to_tell": 1}, "mean_difference": -0.213, "mean_absolute_difference_as_percent_of_the_mean_size": 5.1, "mean_absolute_difference_in_changes_between_members_as_percent_of_their_mean_size": 33.5}, "HSE06 against r²SCAN+rVV10": {"on_each_member's_sign": {"agree": 4, "disagree": 0}, "on_each_pair's_order": {"agree": 3, "disagree": 0, "too_close_to_tell": 3}, "mean_difference": 0.722, "mean_absolute_difference_as_percent_of_the_mean_size": 17.3, "mean_absolute_difference_in_changes_between_members_as_percent_of_their_mean_size": 45.8}}}, {"quantity": "the tetragonal phase's mean static permittivity", "methods_and_checks": ["DFT, for one domain at 0 K, from structures that the learned potential PET-MAD proposed. Each functional has its own relaxations. Against measurements, the static permittivity of stress-free cells in r²SCAN+rVV10 had errors of −31 to +145% (8 values) in HfO2 and its alloys and −11 to +27% (6 values) in ZrO2 and its alloys."], "members": [{"member": "n = 0 (Zr32O64)", "r²SCAN+rVV10": 48.7, "r²SCAN": 56.8, "PBEsol": 51.5, "LDA": 40.2, "HSE06": 52.3}, {"member": "n = 1 (Zr31TaO63N)", "r²SCAN+rVV10": 52.0, "r²SCAN": 58.5, "PBEsol": 54.7, "LDA": 41.4, "HSE06": 55.5}, {"member": "n = 2 (Zr30Ta2O62N2)", "r²SCAN+rVV10": 50.6, "r²SCAN": 52.2, "PBEsol": 67.1, "LDA": 44.5, "HSE06": 49.1}, {"member": "n = 4 (Zr28Ta4O60N4)", "r²SCAN+rVV10": 47.2, "r²SCAN": 50.9, "PBEsol": 51.0, "LDA": 47.5, "HSE06": 50.7}], "agreement": {"margin": 0.5, "all methods": {"on_each_member's_sign": {"agree": 4, "disagree": 0}, "on_each_pair's_order": {"agree": 1, "disagree": 5}}, "r²SCAN against r²SCAN+rVV10": {"on_each_member's_sign": {"agree": 4, "disagree": 0}, "on_each_pair's_order": {"agree": 5, "disagree": 1}, "mean_difference": 4.97, "mean_absolute_difference_as_percent_of_the_mean_size": 10.0, "mean_absolute_difference_in_changes_between_members_as_percent_of_their_mean_size": 136.8}, "PBEsol against r²SCAN+rVV10": {"on_each_member's_sign": {"agree": 4, "disagree": 0}, "on_each_pair's_order": {"agree": 4, "disagree": 1, "too_close_to_tell": 1}, "mean_difference": 6.45, "mean_absolute_difference_as_percent_of_the_mean_size": 13.0, "mean_absolute_difference_in_changes_between_members_as_percent_of_their_mean_size": 260.1}, "LDA against r²SCAN+rVV10": {"on_each_member's_sign": {"agree": 4, "disagree": 0}, "on_each_pair's_order": {"agree": 2, "disagree": 4}, "mean_difference": -6.23, "mean_absolute_difference_as_percent_of_the_mean_size": 12.8, "mean_absolute_difference_in_changes_between_members_as_percent_of_their_mean_size": 215.3}, "HSE06 against r²SCAN+rVV10": {"on_each_member's_sign": {"agree": 4, "disagree": 0}, "on_each_pair's_order": {"agree": 4, "disagree": 2}, "mean_difference": 2.27, "mean_absolute_difference_as_percent_of_the_mean_size": 6.1, "mean_absolute_difference_in_changes_between_members_as_percent_of_their_mean_size": 93.9}}}, {"quantity": "the monoclinic phase's mean static permittivity", "methods_and_checks": ["DFT, for one domain at 0 K, from structures that the learned potential PET-MAD proposed. Each functional has its own relaxations. Against measurements, the static permittivity of stress-free cells in r²SCAN+rVV10 had errors of −31 to +145% (8 values) in HfO2 and its alloys and −11 to +27% (6 values) in ZrO2 and its alloys."], "members": [{"member": "n = 0 (Zr32O64)", "r²SCAN+rVV10": 19.8, "r²SCAN": 20.1, "PBEsol": 20.6, "LDA": 19.5, "HSE06": 19.2}, {"member": "n = 1 (Zr31TaO63N)", "r²SCAN+rVV10": 20.1, "r²SCAN": 20.4, "PBEsol": 20.9, "LDA": 19.8, "HSE06": 19.6}, {"member": "n = 2 (Zr30Ta2O62N2)", "r²SCAN+rVV10": 20.4, "r²SCAN": 20.7, "PBEsol": 21.2, "LDA": 20.1, "HSE06": 19.8}, {"member": "n = 4 (Zr28Ta4O60N4)", "r²SCAN+rVV10": 21.0, "r²SCAN": 21.5, "PBEsol": 21.9, "LDA": 20.7, "HSE06": 20.5}], "agreement": {"margin": 0.2, "all methods": {"on_each_member's_sign": {"agree": 4, "disagree": 0}, "on_each_pair's_order": {"agree": 5, "disagree": 0, "too_close_to_tell": 1}}, "r²SCAN against r²SCAN+rVV10": {"on_each_member's_sign": {"agree": 4, "disagree": 0}, "on_each_pair's_order": {"agree": 6, "disagree": 0}, "mean_difference": 0.35, "mean_absolute_difference_as_percent_of_the_mean_size": 1.7, "mean_absolute_difference_in_changes_between_members_as_percent_of_their_mean_size": 15.4}, "PBEsol against r²SCAN+rVV10": {"on_each_member's_sign": {"agree": 4, "disagree": 0}, "on_each_pair's_order": {"agree": 6, "disagree": 0}, "mean_difference": 0.825, "mean_absolute_difference_as_percent_of_the_mean_size": 4.1, "mean_absolute_difference_in_changes_between_members_as_percent_of_their_mean_size": 7.7}, "LDA against r²SCAN+rVV10": {"on_each_member's_sign": {"agree": 4, "disagree": 0}, "on_each_pair's_order": {"agree": 6, "disagree": 0}, "mean_difference": -0.3, "mean_absolute_difference_as_percent_of_the_mean_size": 1.5, "mean_absolute_difference_in_changes_between_members_as_percent_of_their_mean_size": 0.0}, "HSE06 against r²SCAN+rVV10": {"on_each_member's_sign": {"agree": 4, "disagree": 0}, "on_each_pair's_order": {"agree": 5, "disagree": 0, "too_close_to_tell": 1}, "mean_difference": -0.55, "mean_absolute_difference_as_percent_of_the_mean_size": 2.7, "mean_absolute_difference_in_changes_between_members_as_percent_of_their_mean_size": 10.3}}}]}